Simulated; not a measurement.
{"formula": "K2AgF5", "space_group": "C2/c", "property": "band gap", "method": {"name": "HSE06, without phonons or spin–orbit coupling", "program": "dft", "known_error": "We have no test on such magnets, and in our tests on 44 magnetic insulators of 3d metals HSE06 missed the measured gap by 0.7 eV on average."}, "notes": ["Whether the gap is direct is judged in the zone of the magnetic cell, which is twice as large as the crystal's primitive cell and folds its bands.", "The remaining notes are on the crystal's structure and ground state.", "r²SCAN can choose the wrong magnetic order, or give one to a crystal that really has none."], "values": {"band_gap_eV": 2.29, "gap_type": "indirect", "least_direct_gap_eV": 2.32, "sizes_of_the_largest_moments_within_atomic_spheres_μB": {"Ag": 0.96, "F": 0.17}}, "structure": {"cell": {"a": 12.086, "b": 6.018, "c": 8.267, "beta": 109.95}, "sites": [["K", "8f", 0.171, 0.4874, 0.3355], ["Ag", "4a", 0, 0, 0], ["F", "4e", 0, 0.0338, 0.25], ["F", "8f", 0.1292, 0.241, 0.5741], ["F", "8f", 0.1323, 0.234, 0.0566]], "relaxed_in": "r²SCAN", "starting_structure": "a calculated one from the Alexandria database"}, "ground_state": {"method": "r²SCAN", "program": "dft", "energy_above_hull_meV_per_atom": 24, "band_gap_eV": 0.65, "magnetic_order": "antiferromagnetic"}, "run_times": {"this_property": ["HSE06 single point with band energies (32 atoms, 12 k-points, bands at 7 k-points, spin-polarised): 1.7 min on 16 vCPUs (Intel Xeon)."]}}